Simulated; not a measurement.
{"title": "HF breaking the Si–Si back bond of (*Ge)(*GeH)(*Si)Si(OH), on Si₀.₅Ge₀.₅(100), with OH on each dimer's Si and H on its Ge, on alternate sides of the row, at site 2", "sort": "cleavage of a back bond", "process": "chemical etching, by neutral molecules or atoms in a vacuum, with no ions, light or solvent", "equation": "(*Ge)(*GeH)(*Si)Si(OH) + HF(g) → (*Ge)(*GeH)SiF(OH) + *SiH", "notation": "A star marks an atom that is bound to the rest of the solid, a dot a dangling bond, and (g) one molecule or atom in the gas.", "surface": "Si₀.₅Ge₀.₅(100), with OH on each dimer's Si and H on its Ge, on alternate sides of the row.", "molecules": ["HF, hydrogen fluoride"], "series": [{"series": "A molecule breaks one of a surface atom's bonds (the proton's relay: none; the surface: Si₀.₅Ge₀.₅(100), with OH on each dimer's Si and H on its Ge, on alternate sides of the row; the site: 2; the bond: to *Si (a back bond); the atom's end groups: (OH); the atom's bonds to the solid: 3)", "what_changes": "the etchant", "here": "HF"}, {"series": "A molecule breaks one of a surface atom's bonds (the etchant: HF; the surface: Si₀.₅Ge₀.₅(100), with OH on each dimer's Si and H on its Ge, on alternate sides of the row; the site: 2; the bond: to *Si (a back bond); the atom's end groups: (OH); the atom's bonds to the solid: 3)", "what_changes": "the proton's relay", "here": "none"}, {"series": "A molecule breaks one of a surface atom's bonds (the etchant: HF; the proton's relay: none; the surface: Si₀.₅Ge₀.₅(100), with OH on each dimer's Si and H on its Ge, on alternate sides of the row; the site: 2; the atom's end groups: (OH); the atom's bonds to the solid: 3; the kind of bond: one to the solid)", "what_changes": "the bond", "here": "to *Si (a back bond)"}, {"series": "A molecule breaks one of a surface atom's bonds (the etchant: HF; the proton's relay: none; the atom's end groups: (OH); the atom's bonds to the solid: 3; the kind of bond: one to the solid)", "what_changes": "the surface and its site, and where an atom has unlike bonds the one that breaks", "here": "Si₀.₅Ge₀.₅(100), with OH on each dimer's Si and H on its Ge, on alternate sides of the row; site 2; (*Ge)(*GeH)(*Si)Si(OH); bond to *Si (a back bond)"}], "method": {"slab": "The slab was cut from the bulk crystal, with 7 atomic layers and an H-capped back. The lowest 2 layers and their H are held. The best arrangements from annealing with the learned potential PET-MAD-S were at most 0.01 eV lower in DFT. For this record DFT relaxed all but the 32 held atoms of the slab's 84 (Ge₂₈Si₂₈H₂₄O₄), in a periodic cell of 11.07 by 11.07 Å at 90° (1.22 nm²) that is 25 Å high. The cell's sides and the held atoms' places were set beforehand, with our DFT code, another plane-wave PAW code.", "dft": "Plane-wave PAW DFT in VASP 6.6.1, with a cutoff of 500 eV, a 2×2 mesh of k-points shifted from Γ by 0.5 and 0.5 of a step, Gaussian smearing of 0.01 eV and a dipole correction. Each gas is one molecule in a box, at the same cutoff. The PAW datasets are VASP's F_GW_new, Ge_GW, H_GW, O_GW_new and Si, whose projectors are applied in real space on slabs. Structures were converged on r²SCAN+rVV10's own forces, to 0.03 eV/Å unless a doubt says otherwise, by our optimiser, in which a learned potential only chooses the next point. Each energy is then a single point from a fresh start, with its total moment held at a whole number. Where a closed shell on a slab had orbitals that polarise easily, or a narrow gap, a start with opposed moments was tried too, and a triplet if that won, if the gap was narrow or, in r²SCAN+rVV10, if one atom had filled and empty levels close together. A molecule with a small gap was tried at other total moments. Other methods began from r²SCAN+rVV10's moments, and on a slab kept an open shell's total. The lowest state is given, and that search can miss a lower one. The values in HSE06-D3(BJ), rev-vdW-DF2 and RPBE are such single points on r²SCAN+rVV10's structures, and not those methods' own minima or saddles. RPBE has no dispersion term, so can put a state that dispersion binds, as it does a large adsorbed molecule, far too high. Short launches in RPBE start each run, seed its spins, and print the charges of r²SCAN+rVV10's orbitals, which they then hold still. Their energies and forces, of which VASP can warn, aren't used. HSE06's exact exchange is on VASP's coarser grid (PRECFOCK = Fast), which by an estimate puts about 1% of such cases off by 0.02 to 0.05 eV, or over 10% of a small value.", "search": "Paths were searched with the potential PET-MAD (PET-MAD-S 1.6, learned from r²SCAN without spin), with D3(BJ) added. From 1 choice of reacting atoms it relaxed 166 poses with the bonds half made, tried to climb from 16 of them to saddles, and drove the bonds from 16 other starts, and found 29 paths, repeats included. 3 of the lowest paths were then tried in DFT. The record gives one that runs downhill from the gas if there is one, and otherwise the lowest, preferring those without side reactions. Each saddle has a negative curvature in DFT, and was followed down on both sides. A lower path, or another reaction altogether, may exist. Any barrier between the gas and the path's start wasn't searched for in DFT. Beside those counts, a second search from 32 new starts, with another learned potential, offered DFT one further path. The path that is given came from it. The lowest product was also sought by a second search, from new starts.", "clusters": "A value “on a cluster” is the slab's in HSE06-D3(BJ), plus the named method's less HSE06-D3(BJ)'s on H17FGe4OSi5, which is cut from each structure around the reacting atoms, with H on its 13 cut bonds. A gas is its own cluster. Those runs are PySCF's, all-electron and scalar-relativistic (X2C), with density fitting and no counterpoise correction. The functionals are in x2c-TZVPPall with added diffuse functions, and the VV10 and rVV10 terms are evaluated on densities that were converged without them. Whatever the cluster leaves out, such as most of a molecule's binding by dispersion, stays the hybrid's. As a test of the cut, the change from r²SCAN+rVV10 to HSE06-D3(BJ) in the barrier differs by 0.01 eV between cluster and slab, or 0% of that value. In six steps of deposition, ωB97M-V's values on a cluster lay a mean 0.07 eV (6%) from its values on the whole slab in our DFT code, mostly binding more, and 0.19 eV (25%) for one adsorption.", "zero_point_terms": "They are harmonic, from the vibrations of 13 atoms at and around the reacting bonds, with all the others held. DFT's are from central differences of 0.03 Å, which soften the turning of an X–H, so that a free H₂'s or HF's reads up to about 200i cm⁻¹. "}, "known_errors": ["Where 17 saddles from the same search were set against experiments, mostly for small molecules on silicon and metals, r²SCAN+rVV10's energy from the gas was off by 0.38 eV on average (70% of their mean size), and too low in 16. Against seven measured activation energies of eliminations from silanes, halodisilanes and germanes in the gas, r²SCAN+rVV10 with zero-point terms was off by 0.18 eV on average (8%), and missed our mark on the changes between like reactions (0.28 eV off, or about 100% of their mean size). On those molecules ωB97M-V (7%) and CCSD(T) (5%) met our marks. The highest step of one atom's removal didn't predict the measured activation energies of eight whole etches of Si and SiO₂, and missed our mark. Three of those, all by halogens or their atoms, had a stage for which no path to a stable product was found, and the other five were off by 0.8 eV on average (about 80%). These checks, and any counts of repeated searches, are from calculations in our DFT code, another code. The quickest 26 of 28 steps that were searched afresh in both codes had the same sort of outcome, though in one a search found only a part of the path. Their r²SCAN+rVV10 barriers and other energies differed by a mean 0.018 eV (under 2%), and by at most 0.05 eV but for two reaction energies (0.13 and 0.28 eV), whose searches probably found different products. The other 2 weren't compared.", "In a random 44 steps with a whole barrier, a harder search from another seed moved that by a mean 0.04 eV (3%), and lowered no highest saddle by over 0.05 eV, but in two it found only a barrier 0.3 or 0.5 eV (5 or 48%) higher. Of eight with a partial or stray path, it lowered one by 1.05 eV (75% of those barriers' mean). Of 11 with no barrier, it gave a saddle in one. ", "Energies are electronic ones, extrapolated to no smearing, with no zero-point, thermal or entropy terms and no spin–orbit coupling. They hold for this slab and coverage, and the slab's size wasn't varied for this case."], "doubts": ["The alloy is one random arrangement, with each layer half Ge and every dimer Si–Ge, whereas Ge gathers at a real face."], "reacting_bonds": {"mechanism_searched": "The reacting Si atom gains F, and the Si atom from which it parts gains H.", "site_and_mechanism": "directly", "bonds_to_form": ["Si49–F85", "Si42–H86"], "bonds_to_break": ["F85–H86", "Si49–Si42"]}, "outcome": "One saddle was found on the path.", "values": [{"quantity": "barrier", "definition": "The energy of the saddle less that of the path's start.", "eV": {"r²SCAN+rVV10": 1.74, "HSE06-D3(BJ)": 1.93, "rev-vdW-DF2": 1.66, "RPBE": 1.77, "ωB97M-V on a cluster": 1.95}, "agreement": "The slab's 3 methods with dispersion span 0.27 eV, or 16% of r²SCAN+rVV10's value.", "zero_point_term_to_add_eV": {"r²SCAN+rVV10": -0.15}}, {"quantity": "saddle's energy from the gas", "definition": "The energy of the saddle less that of the reactants apart. It's negative where the saddle lies below the gas's level.", "eV": {"r²SCAN+rVV10": 1.01, "HSE06-D3(BJ)": 1.27, "rev-vdW-DF2": 0.97, "RPBE": 1.41, "ωB97M-V on a cluster": 1.27}, "agreement": "The slab's 3 methods with dispersion agree on the sign, and span 0.30 eV, or 30% of r²SCAN+rVV10's value. RPBE, without dispersion, has the same sign as r²SCAN+rVV10.", "zero_point_term_to_add_eV": {"r²SCAN+rVV10": -0.05}}, {"quantity": "reverse barrier", "definition": "The energy of the saddle less that of the path's end.", "eV": {"r²SCAN+rVV10": 2.06, "HSE06-D3(BJ)": 2.09, "rev-vdW-DF2": 1.88, "RPBE": 1.92, "ωB97M-V on a cluster": 2.34}, "agreement": "The slab's 3 methods with dispersion span 0.21 eV, or 10% of r²SCAN+rVV10's value.", "zero_point_term_to_add_eV": {"r²SCAN+rVV10": -0.09}}, {"quantity": "adsorption energy", "definition": "The energy of the path's start less that of the reactants apart. It's negative where the gas binds, before it reacts. Only places near the reacting sites were searched.", "eV": {"r²SCAN+rVV10": -0.73, "HSE06-D3(BJ)": -0.66, "rev-vdW-DF2": -0.69, "RPBE": -0.35, "ωB97M-V on a cluster": -0.68}, "agreement": "The slab's 3 methods with dispersion agree on the sign, and span 0.07 eV, or 10% of r²SCAN+rVV10's value. RPBE, without dispersion, has the same sign as r²SCAN+rVV10.", "zero_point_term_to_add_eV": {"r²SCAN+rVV10": 0.1}}, {"quantity": "reaction energy", "definition": "The energy of the path's end less that of the reactants apart. It's negative where the step releases energy. The product is the minimum in which this path ends, and may not be the lowest.", "eV": {"r²SCAN+rVV10": -1.05, "HSE06-D3(BJ)": -0.83, "rev-vdW-DF2": -0.91, "RPBE": -0.51, "ωB97M-V on a cluster": -1.07}, "agreement": "The slab's 3 methods with dispersion agree on the sign, and span 0.22 eV, or 21% of r²SCAN+rVV10's value. RPBE, without dispersion, has the same sign as r²SCAN+rVV10.", "zero_point_term_to_add_eV": {"r²SCAN+rVV10": 0.04}}], "rate_constants": {"about": "log₁₀ of rates in s⁻¹ over one saddle at one site, by harmonic transition-state theory. Each takes its method's energies, and r²SCAN+rVV10's quantum vibrations of the atoms that the zero-point terms cover, with those under 50 cm⁻¹ raised to that. The spread is that of the methods with dispersion. It isn't the whole error, since tunnelling, other paths, anharmonic motion and the other atoms' entropy are left out. None is given where a barrier is too low for the theory, or from a molecule that the method binds by under 3kT. They haven't been checked against measurements, and aren't rates of growth or etching.", "tables": [{"of": "From the gas over the saddle. It's for a free site and an ideal gas at 1 Torr, and holds while adsorbed molecules mostly desorb again. None is given where they would mostly fill the site.", "rates": [{"celsius": 250, "log10_per_second": {"r²SCAN+rVV10": -6.5, "HSE06-D3(BJ)": -9.0, "rev-vdW-DF2": -6.2, "RPBE": -10.4, "ωB97M-V on a cluster": -9.1}, "spread_in_decades": 2.9}, {"celsius": 600, "log10_per_second": {"r²SCAN+rVV10": -2.8, "HSE06-D3(BJ)": -4.3, "rev-vdW-DF2": -2.6, "RPBE": -5.2, "ωB97M-V on a cluster": -4.3}, "spread_in_decades": 1.7}]}, {"of": "From the path's start over the saddle. The molecule can desorb instead, so this doesn't rank gases by how readily they react.", "rates": [{"celsius": 25, "log10_per_second": {"r²SCAN+rVV10": -14.6, "HSE06-D3(BJ)": -17.8, "rev-vdW-DF2": -13.3, "RPBE": -15.0, "ωB97M-V on a cluster": -18.2}, "spread_in_decades": 4.9}, {"celsius": 250, "log10_per_second": {"r²SCAN+rVV10": -2.9, "HSE06-D3(BJ)": -4.7, "rev-vdW-DF2": -2.2, "RPBE": -3.1, "ωB97M-V on a cluster": -4.9}, "spread_in_decades": 2.7}, {"celsius": 600, "log10_per_second": {"r²SCAN+rVV10": 3.4, "HSE06-D3(BJ)": 2.3, "rev-vdW-DF2": 3.8, "RPBE": 3.2, "ωB97M-V on a cluster": 2.2}, "spread_in_decades": 1.6}]}, {"of": "Backwards from the path's end over the saddle.", "rates": [{"celsius": 25, "log10_per_second": {"r²SCAN+rVV10": -20.6, "HSE06-D3(BJ)": -21.2, "rev-vdW-DF2": -17.7, "RPBE": -18.3, "ωB97M-V on a cluster": -25.4}, "spread_in_decades": 7.7}, {"celsius": 250, "log10_per_second": {"r²SCAN+rVV10": -6.1, "HSE06-D3(BJ)": -6.4, "rev-vdW-DF2": -4.4, "RPBE": -4.8, "ωB97M-V on a cluster": -8.9}, "spread_in_decades": 4.5}, {"celsius": 600, "log10_per_second": {"r²SCAN+rVV10": 1.6, "HSE06-D3(BJ)": 1.4, "rev-vdW-DF2": 2.6, "RPBE": 2.4, "ωB97M-V on a cluster": 0.0}, "spread_in_decades": 2.6}]}]}, "notes": ["A separate search over sites and conformers found no product of this equation alone that lies more than 0.05 eV below this path's."], "states": {"about": "All of these are r²SCAN+rVV10's, unless a key names another method. An atom's number is its place in the cell, and a bonded neighbour is any atom within about 1.3 times the sum of the covalent radii, which at a saddle can be a mere contact. Energies count from the surface before the step, with any arriving gas far away. An imaginary wavenumber is from DFT's curvature along a direction that the optimiser's model gave, so its size is roughly a lower limit. Stiff vibrations are the harmonic ones above 1300 cm⁻¹, of the atoms around the reacting bonds alone. A slab's gap and edges are those of the whole thin slab at its k-points, surface states and underside included, so they aren't the material's own. Those points omit Γ, so they can overstate even the slab's gap, and serve only to compare states. Where a molecule has no bound empty level, its LUMO is a state of its box. The dipole is the whole cell's, and is positive where its positive end is on top. Bader's charges are left out where their basins were doubtful, and on a slab with covalent bonds between like atoms, where their signs can mislead. Hirshfeld's are on another scale, and are usually several times smaller. ", "in_order": [{"state": "the surface before the step", "is": "a minimum", "lengths_Å": {"Si49–Si42": 2.36}, "stiff_vibrations_per_cm": [2059, 2065, 3800], "bonded_neighbours_Å": {"Si42": "Si37 2.36, Si49 2.36, Si34 2.38, Ge50 2.41", "Si49": "O73 1.66, Si42 2.36, Ge41 2.40, Ge52 2.47"}, "hirshfeld_charges_e": {"Si42": -0.01, "Si49": 0.17}, "gap_eV": {"r²SCAN+rVV10": 1.49, "HSE06-D3(BJ)": 1.89}, "band_edges_from_the_vacuum_eV": {"r²SCAN+rVV10": {"highest_filled": -4.73, "lowest_empty": -3.24}, "HSE06-D3(BJ)": {"highest_filled": -4.99, "lowest_empty": -3.1}}, "dipole_e_Å": 0.22}, {"state": "the arriving gas", "is": "a molecule of HF", "lengths_Å": {"F85–H86": 0.92}, "stiff_vibrations_per_cm": [4055], "bonded_neighbours_Å": {"F85": "H86 0.92", "H86": "F85 0.92"}, "hirshfeld_charges_e": {"F85": -0.22, "H86": 0.22}, "homo_lumo_gap_eV": {"r²SCAN+rVV10": 9.72, "HSE06-D3(BJ)": 10.73}}, {"state": "the path's start", "is": "a minimum", "energy_eV": -0.73, "lengths_Å": {"Si49–F85": 3.64, "Si42–H86": 4.09, "F85–H86": 0.97, "Si49–Si42": 2.36}, "stiff_vibrations_per_cm": [2072, 2093, 3113, 3706], "bonded_neighbours_Å": {"Si42": "Si37 2.36, Si49 2.36, Si34 2.38, Ge50 2.41", "Si49": "O73 1.65, Si42 2.36, Ge41 2.41, Ge52 2.46", "F85": "H86 0.97", "H86": "F85 0.97"}, "hirshfeld_charges_e": {"Si42": -0.01, "Si49": 0.18, "F85": -0.19, "H86": 0.13}, "gap_eV": {"r²SCAN+rVV10": 1.49, "HSE06-D3(BJ)": 1.89}, "dipole_e_Å": 0.15}, {"state": "the saddle", "is": "a saddle", "energy_eV": 1.01, "lengths_Å": {"Si49–F85": 2.14, "Si42–H86": 1.68, "F85–H86": 1.36, "Si49–Si42": 2.7}, "angles_deg": {"H86–F85–Si49": 55, "Si42–Si49–F85": 77, "F85–H86–Si42": 171, "Si49–Si42–H86": 40}, "imaginary_wavenumber_per_cm": 771, "stiff_vibrations_per_cm": [1359, 2077, 2099, 3759], "bonded_neighbours_Å": {"Si42": "H86 1.68, Si37 2.36, Si34 2.39, Si49 2.70, Ge50 2.40", "Si49": "O73 1.64, H86 1.76, F85 2.14, Ge41 2.39, Ge52 2.49, Si42 2.70", "F85": "Si49 2.14", "H86": "Si42 1.68, Si49 1.76"}, "hirshfeld_charges_e": {"Si42": 0.04, "Si49": 0.25, "F85": -0.23, "H86": 0.0}, "gap_eV": {"r²SCAN+rVV10": 1.57, "HSE06-D3(BJ)": 1.97}, "dipole_e_Å": 0.12}, {"state": "the path's end", "is": "a minimum", "energy_eV": -1.05, "lengths_Å": {"Si49–F85": 1.61, "Si42–H86": 1.49, "F85–H86": 2.32, "Si49–Si42": 3.71}, "stiff_vibrations_per_cm": [2082, 2102, 2180, 3765], "bonded_neighbours_Å": {"Si42": "H86 1.49, Si37 2.34, Si34 2.35, Ge50 2.39", "Si49": "F85 1.61, O73 1.66, Ge52 2.42, Ge41 2.46", "F85": "Si49 1.61", "H86": "Si42 1.49"}, "hirshfeld_charges_e": {"Si42": 0.06, "Si49": 0.33, "F85": -0.19, "H86": -0.09}, "gap_eV": {"r²SCAN+rVV10": 1.67, "HSE06-D3(BJ)": 2.07}, "dipole_e_Å": 0.13}]}, "structures": {"about": "Positions in Å of the reacting groups and the atoms that hold them, with the vacuum along +z. The minima and saddles are r²SCAN+rVV10's. The slab is periodic in its plane, so two bonded atoms may be printed a cell apart.", "the path's start": "Si34 5.54 8.30 12.64; Si37 8.28 5.55 12.38; Ge41 4.23 4.10 14.00; Si42 6.99 6.85 13.86; Si49 6.07 5.11 15.18; Ge50 8.80 7.78 15.14; Ge52 7.77 3.33 15.19; O73 5.75 5.55 16.74; F85 5.48 8.35 16.75; H86 5.48 9.31 16.75", "the saddle": "Si34 5.55 8.34 12.61; Si37 8.27 5.50 12.38; Ge41 4.19 4.03 13.95; Si42 7.05 6.92 13.82; Si49 5.91 4.98 15.31; Ge50 8.84 7.80 15.16; Ge52 7.78 3.34 15.17; O73 5.92 5.07 16.95; F85 4.54 6.62 15.50; H86 5.70 6.65 14.79", "the path's end": "Si34 5.54 8.37 12.57; Si37 8.27 5.54 12.36; Ge41 4.22 4.03 14.12; Si42 7.01 6.96 13.74; Si49 5.88 4.18 15.93; Ge50 8.77 7.79 15.14; Ge52 7.94 3.10 15.25; O73 5.44 3.05 17.06; F85 5.94 5.56 16.76; H86 6.11 6.07 14.51"}, "run_times": ["search for the step's paths with the learned potential PET-MAD and D3(BJ) (86 atoms): 2,605 s on 16 vCPUs (AMD EPYC).", "starts for a second search with the learned potential PET-MAD and D3(BJ) (86 atoms): 271 s on 8 vCPUs (AMD EPYC).", "searches for saddles and their ends with a learned potential, and not DFT (86 atoms): 26 s on one shared H100.", "single points on a second search's paths with the learned potential PET-MAD and D3(BJ) (86 atoms): 48 s on 4 vCPUs (AMD EPYC).", "search for the lowest product with the learned potential PET-MAD and D3(BJ) (86 atoms): 303 s on 16 vCPUs (AMD EPYC).", "first guesses at the step's saddles with the learned potential PET-MAD and D3(BJ) (86 atoms): 353 s on 16 vCPUs (AMD EPYC).", "relaxations with a learned potential, and not DFT (86 atoms): 48 s on one shared H100.", "checks of the proposed structures with the learned potential PET-MAD and D3(BJ) (86 atoms): 14 s on 8 vCPUs (Intel Xeon).", "single points of a molecule or a capped cluster in HSE06-D3(BJ), ωB97M-V, r²SCAN+rVV10, in a triple-zeta basis, in PySCF, 4 runs (26 to 28 atoms): 222 to 327 s each on 16 vCPUs (AMD EPYC, Intel Xeon).", "single points of a molecule or a capped cluster in HSE06-D3(BJ), ωB97M-V, r²SCAN+rVV10, in a triple-zeta basis, in PySCF (2 atoms): 10 s on 8 vCPUs (AMD EPYC)."]}